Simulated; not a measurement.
{"material": "amorphous SiO₂/largely crystalline HfO₂ with an oxide layer of 50% Ce and 50% Yb, at 3.6×10¹⁴ cations/cm²", "family": "thinner and thicker dipole layers between amorphous silica and largely crystalline hafnia", "design": {"dopant": "Ce", "codopant": "Yb", "share": 50, "cations": 4}, "added_cations_1e14_per_cm2": {"Ce": 1.81, "Yb": 1.81}, "method": "Learned potentials made this structure. NEP89 quenched the two films, and PET-MAD relaxed them, and then, with every mass set to 25 u, melted the middle of the stack at 5000 K, held it at 3200 K for 4.5 ps, cooled it to 1400 K in 9 ps and then to 100 K, and relaxed it. r²SCAN in VASP at 420 eV (PAW, Γ point, dipole correction) then relaxed it for up to 12 steps, towards 0.12 eV/Å. Atoms tagged 0 stayed where the potentials put them, and those tagged 2 moved as one body. A threshold shift is the vacuum step of a blank, which is the same stack with a layer of HfO₂, less this stack's. The learned potential is poor for open 4f shells, so it melted Lu in place of Yb, and only the DFT relaxation tells the two apart. There Yb is trivalent, with its 4f electrons held in the core, so their levels are left out of the gap. Our DFT code has no PAW file of Eu, Gd or Yb with 4f in the core, so VASP calculated these cells. The undoped ones are our DFT code's. The blank's layer has as many cations as this one. What HSE06 adds to the blank is taken from a blank with eight. No cell was tested for whether bonds still join the silica to the hafnia.", "check_against_measurements": "At this dose the method failed its check. With La, Al and Y, mean shifts from the blank were 0.165 V off, where predicting no shift gives 0.166, though the three came out in the measured order. From the stack with no layer, which wasn't the check's zero, they were 0.05 V off. The measured values were interpolated or scaled from other doses, and the other elements and quantities are unchecked at this one. No measured shift was compared for Ce. No measured shift was compared for Yb.", "limits": "There is no silicon channel, gate metal or fixed charge, and the layer was put at the interface by hand. The potentials have no explicit long-range electrostatics. PET-MAD's energies favour large dipoles more than r²SCAN's do, so it probably exaggerates differences between layers. The slab's free faces can set its gap. The melt's height is fixed by an assumed volume for each oxide, which the added thickness mostly repeats.", "note": "This is one small glass. Its step scatters from glass to glass by 0.6 to 1.2 V, depending on the layer, so only the mean of many is a prediction. A state's shares are of its weight inside VASP's PAW spheres, and another division would give other shares.", "zero_of_the_shifts": "The blank only adds HfO₂ to HfO₂, which should shift nothing, yet its vacuum step lies 0.21 ± 0.05 V from that of the stack with no layer, for an unknown cause. So the zero of these shifts is unsure by about that much, and those from the blank were mostly more negative than the measured ones.", "threshold_shift_of_all_cells_V": {"mean": -0.228, "standard_error": 0.074, "cells": 122, "mean_from_the_stack_with_no_layer": -0.015}, "r2SCAN": {"vacuum_step_hafnia_less_silica_eV": -1.248, "slab_gap_eV": 1.564, "highest_filled_state_shares": {"O": 0.94, "Si": 0.0, "Hf": 0.05, "Yb": 0.0, "Ce": 0.01}, "lowest_empty_state_shares": {"O": 0.01, "Si": 0.0, "Hf": 0.0, "Yb": 0.0, "Ce": 0.98}, "threshold_shift_V": 0.585, "largest_force_left_eV_per_angstrom": 0.152, "dopants": {"Ce": {"effective_coordination_number": 6.46, "oxygen_bond_angstrom": 2.318, "share_of_its_oxygens_on_Si": 0.31, "share_of_its_oxygens_on_Hf": 0.69}, "Yb": {"effective_coordination_number": 4.75, "oxygen_bond_angstrom": 2.179, "share_of_its_oxygens_on_Si": 0.44, "share_of_its_oxygens_on_Hf": 0.67}}, "Si_O_Si_bridges": 42, "oxygens_on_one_Si": 12, "O_O_bonds": 0}, "structure_from_the_learned_potentials": {"cell_angstrom": [10.5, 10.5, 28.0], "elements": "O O O O O O O O O Si O O Si Si O Si Si Si O O O O O O O Si O O O O O Si O O O O O O O O O O Si Si Si O Si O O O Si O O O Si Si O O Si Si Si O Si O Si Si O O Si O Si Si O Hf O O Hf Hf Hf O O Hf Hf O O O O Hf O O O O Hf Hf Hf Hf Hf O O O O Hf Hf O O O Hf O Hf O O O Hf Hf O O Hf O O Hf O Hf O O O Hf Hf O O O O O O Hf O O O O O O O O O O O O O O Yb Yb Ce O O Ce O", "tags": "01101110110101000101001000100111001000011100110111111101000100000100111121112212122111121122111111222112222212221121222222121221111122122212111111111111111", "positions_angstrom": [[2.528, 2.356, 7.878], [3.884, 8.992, 9.535], [9.62, 0.386, 10.635], [9.384, 2.866, 5.606], [1.575, 4.635, 17.278], [2.474, 4.516, 11.434], [8.536, 8.636, 15.53], [5.701, 1.542, 8.264], [5.216, 1.721, 10.575], [2.42, 8.327, 9.81], [9.777, 0.232, 5.875], [2.616, 7.4, 11.208], [1.121, 2.605, 8.652], [8.346, 1.222, 11.255], [4.651, 5.591, 5.336], [5.046, 5.304, 8.49], [5.757, 1.38, 6.651], [10.073, 9.55, 9.843], [10.267, 6.33, 7.691], [0.537, 9.103, 16.76], [6.161, 8.542, 7.993], [0.676, 4.146, 8.496], [10.199, 6.539, 14.552], [8.3, 8.687, 6.324], [2.06, 7.514, 8.476], [2.782, 2.344, 6.26], [6.127, 8.434, 10.73], [6.246, 7.569, 5.55], [6.214, 5.723, 7.458], [9.514, 8.132, 10.408], [1.228, 9.428, 10.004], [1.939, 5.992, 11.917], [2.756, 3.814, 5.572], [6.211, 10.37, 6.176], [7.672, 2.201, 10.085], [10.495, 1.789, 7.811], [9.468, 9.701, 8.33], [2.093, 6.323, 6.167], [4.251, 1.66, 6.038], [8.988, 8.627, 18.109], [1.199, 2.433, 10.254], [7.054, 5.952, 15.001], [6.706, 8.83, 6.496], [8.045, 3.649, 6.192], [6.349, 9.359, 12.051], [7.328, 0.021, 11.62], [3.29, 5.213, 6.154], [0.408, 6.144, 11.506], [1.174, 2.87, 13.019], [4.855, 6.611, 9.408], [4.576, 1.369, 11.954], [5.664, 4.006, 9.301], [8.42, 6.574, 12.196], [2.172, 6.225, 13.513], [1.117, 7.121, 7.205], [9.444, 9.35, 16.724], [1.428, 1.684, 5.611], [7.371, 4.934, 5.364], [9.78, 4.975, 8.457], [1.946, 2.923, 11.632], [6.162, 5.963, 5.853], [6.855, 2.518, 6.215], [9.676, 9.382, 6.759], [8.59, 4.231, 7.632], [10.389, 1.69, 6.179], [5.313, 8.18, 9.357], [3.717, 4.89, 7.685], [0.492, 8.458, 6.514], [9.446, 6.601, 10.985], [9.112, 5.492, 9.836], [6.143, 2.458, 9.526], [1.23, 7.001, 14.677], [3.343, 9.165, 22.664], [8.685, 1.653, 14.622], [7.15, 3.127, 15.126], [3.238, 3.044, 15.469], [1.594, 2.764, 22.234], [1.595, 8.013, 22.232], [1.428, 1.799, 14.725], [6.846, 6.724, 22.6], [3.267, 0.17, 19.001], [3.343, 5.349, 21.133], [5.094, 8.012, 22.232], [1.841, 6.876, 16.192], [3.273, 2.651, 18.581], [2.958, 0.411, 14.36], [5.419, 2.883, 17.212], [10.348, 0.1, 21.133], [6.474, 7.853, 17.613], [8.926, 0.428, 16.748], [10.342, 3.915, 22.657], [5.093, 9.48, 20.844], [1.558, 1.438, 18.587], [4.943, 1.28, 18.482], [5.048, 6.793, 18.455], [8.393, 6.837, 18.515], [10.074, 4.122, 17.182], [10.321, 5.888, 18.854], [10.345, 6.725, 22.6], [3.346, 1.475, 22.606], [1.595, 4.229, 20.842], [8.298, 7.088, 14.114], [1.749, 6.476, 18.236], [8.596, 9.484, 20.84], [1.596, 1.502, 20.652], [8.598, 6.754, 20.646], [8.594, 2.762, 22.227], [10.345, 9.167, 22.658], [8.719, 1.453, 18.51], [6.841, 3.913, 22.653], [5.091, 1.5, 20.646], [6.845, 1.474, 22.597], [6.903, 4.527, 16.493], [3.545, 4.011, 17.169], [5.094, 6.752, 20.649], [8.19, 3.196, 17.641], [5.092, 2.763, 22.227], [8.594, 4.232, 20.839], [8.6, 1.504, 20.644], [10.344, 5.348, 21.132], [1.597, 6.751, 20.649], [6.844, 0.097, 21.131], [10.387, 0.311, 19.071], [3.344, 3.916, 22.66], [3.31, 7.883, 18.121], [6.843, 5.349, 21.132], [3.344, 0.098, 21.138], [8.646, 5.602, 16.944], [10.381, 0.656, 14.396], [5.227, 2.262, 13.091], [6.776, 5.625, 19.011], [4.275, 8.593, 15.057], [1.597, 9.477, 20.84], [8.596, 8.015, 22.228], [6.851, 0.644, 18.965], [3.344, 6.724, 22.604], [10.345, 1.474, 22.604], [5.092, 4.23, 20.838], [5.021, 5.435, 16.912], [6.845, 9.165, 22.657], [6.715, 8.531, 13.387], [8.617, 1.979, 12.644], [1.745, 1.012, 16.676], [3.349, 5.451, 18.956], [3.022, 1.693, 11.78], [6.944, 0.494, 14.848], [10.172, 2.996, 15.548], [4.862, 10.214, 12.262], [3.256, 9.064, 13.326], [6.272, 9.103, 15.758], [5.208, 1.804, 15.114], [4.922, 0.145, 16.784], [10.498, 2.771, 18.576], [2.641, 9.388, 16.419], [1.521, 8.556, 14.311]]}, "structure_after_r2SCAN": {"cell_angstrom": [10.5, 10.5, 28.0], "elements": "O O O O O O O O O Si O O Si Si O Si Si Si O O O O O O O Si O O O O O Si O O O O O O O O O O Si Si Si O Si O O O Si O O O Si Si O O Si Si Si O Si O Si Si O O Si O Si Si O Hf O O Hf Hf Hf O O Hf Hf O O O O Hf O O O O Hf Hf Hf Hf Hf O O O O Hf Hf O O O Hf O Hf O O O Hf Hf O O Hf O O Hf O Hf O O O Hf Hf O O O O O O Hf O O O O O O O O O O O O O O Yb Yb Ce O O Ce O", "tags": "01101110110101000101001000100111001000011100110111111101000100000100111121112212122111121122111111222112222212221121222222121221111122122212111111111111111", "positions_angstrom": [[2.528, 2.356, 7.878], [3.824, 9.002, 9.519], [9.527, 0.376, 10.671], [9.384, 2.866, 5.606], [1.15, 4.725, 17.175], [2.335, 4.53, 11.422], [8.192, 8.653, 15.451], [5.701, 1.542, 8.264], [5.112, 1.75, 10.526], [2.366, 8.327, 9.815], [9.777, 0.232, 5.875], [2.526, 7.396, 11.212], [1.121, 2.605, 8.652], [8.246, 1.23, 11.259], [4.651, 5.591, 5.336], [5.046, 5.304, 8.49], [5.757, 1.38, 6.651], [10.001, 9.552, 9.864], [10.267, 6.33, 7.691], [0.183, 9.127, 16.677], [6.161, 8.542, 7.993], [0.676, 4.146, 8.496], [9.908, 6.593, 14.491], [8.3, 8.687, 6.324], [2.06, 7.514, 8.476], [2.782, 2.344, 6.26], [6.041, 8.484, 10.712], [6.246, 7.569, 5.55], [6.214, 5.723, 7.458], [9.401, 8.144, 10.395], [1.162, 9.416, 10.034], [1.798, 6.003, 11.912], [2.756, 3.814, 5.572], [6.211, 10.37, 6.176], [7.612, 2.19, 10.069], [10.495, 1.789, 7.811], [9.468, 9.701, 8.33], [2.093, 6.323, 6.167], [4.251, 1.66, 6.038], [8.603, 8.684, 18.016], [1.116, 2.404, 10.237], [6.692, 5.954, 14.863], [6.706, 8.83, 6.496], [8.045, 3.649, 6.192], [6.189, 9.408, 12.033], [7.214, 0.043, 11.642], [3.29, 5.213, 6.154], [0.28, 6.201, 11.49], [0.946, 2.879, 12.938], [4.832, 6.624, 9.389], [4.463, 1.426, 11.9], [5.647, 4.021, 9.31], [8.239, 6.592, 12.141], [1.927, 6.196, 13.519], [1.117, 7.121, 7.205], [9.09, 9.395, 16.634], [1.428, 1.684, 5.611], [7.371, 4.934, 5.364], [9.78, 4.975, 8.457], [1.813, 2.941, 11.614], [6.162, 5.963, 5.853], [6.855, 2.518, 6.215], [9.676, 9.382, 6.759], [8.59, 4.231, 7.632], [10.389, 1.69, 6.179], [5.263, 8.198, 9.333], [3.717, 4.89, 7.685], [0.492, 8.458, 6.514], [9.312, 6.614, 10.965], [9.056, 5.491, 9.81], [6.1, 2.47, 9.519], [0.951, 7.038, 14.592], [2.903, 9.247, 22.509], [8.323, 1.704, 14.585], [6.787, 3.159, 15.082], [2.826, 3.105, 15.39], [1.154, 2.846, 22.079], [1.154, 8.095, 22.076], [1.044, 1.872, 14.671], [6.405, 6.806, 22.445], [2.838, 0.25, 18.86], [2.903, 5.431, 20.978], [4.654, 8.094, 22.077], [1.54, 6.945, 16.116], [2.825, 2.724, 18.437], [2.602, 0.514, 14.288], [4.988, 2.96, 17.108], [9.907, 0.181, 20.978], [6.077, 7.916, 17.509], [8.542, 0.473, 16.641], [9.901, 3.997, 22.502], [4.652, 9.561, 20.689], [1.128, 1.508, 18.458], [4.508, 1.366, 18.357], [4.63, 6.855, 18.32], [7.961, 6.91, 18.38], [9.664, 4.21, 17.078], [9.894, 5.947, 18.724], [9.904, 6.807, 22.445], [2.905, 1.557, 22.451], [1.154, 4.31, 20.687], [7.999, 7.087, 14.048], [1.327, 6.558, 18.129], [8.156, 9.565, 20.685], [1.156, 1.584, 20.497], [8.157, 6.836, 20.491], [8.154, 2.844, 22.072], [9.905, 9.248, 22.503], [8.295, 1.529, 18.383], [6.401, 3.995, 22.498], [4.65, 1.582, 20.491], [6.405, 1.555, 22.442], [6.497, 4.598, 16.387], [3.121, 4.101, 17.06], [4.654, 6.833, 20.493], [7.788, 3.277, 17.537], [4.652, 2.845, 22.072], [8.153, 4.314, 20.684], [8.159, 1.585, 20.489], [9.903, 5.43, 20.977], [1.156, 6.832, 20.493], [6.404, 0.179, 20.976], [9.955, 0.389, 18.931], [2.904, 3.998, 22.504], [2.912, 7.96, 18.026], [6.403, 5.43, 20.976], [2.904, 0.18, 20.982], [8.233, 5.674, 16.826], [10.023, 0.705, 14.361], [5.075, 2.345, 13.033], [6.348, 5.69, 18.867], [3.969, 8.732, 14.915], [1.157, 9.559, 20.685], [8.155, 8.097, 22.073], [6.421, 0.742, 18.824], [2.904, 6.806, 22.448], [9.904, 1.556, 22.448], [4.651, 4.312, 20.682], [4.612, 5.5, 16.792], [6.404, 9.246, 22.502], [6.498, 8.551, 13.364], [8.419, 2.047, 12.626], [1.377, 1.037, 16.57], [2.934, 5.534, 18.821], [2.9, 1.722, 11.765], [6.583, 0.554, 14.757], [9.814, 3.061, 15.462], [4.715, 10.273, 12.23], [2.94, 9.243, 13.204], [5.948, 9.177, 15.648], [4.815, 1.872, 15.041], [4.536, 0.218, 16.682], [10.083, 2.827, 18.423], [2.311, 9.459, 16.329], [1.252, 8.585, 14.186]]}, "run_times": ["melt and quench of 2 cells with the learned potential PET-MAD, 64 runs (155 atoms): 1,972 to 4,486 s each on 4 vCPUs (AMD EPYC, Intel Xeon).", "r²SCAN relaxation in VASP, 128 runs (155 atoms): 1,279 to 12,850 s each on 16 vCPUs (AMD EPYC, Intel Xeon).", "HSE06 single point in VASP, 4 runs (155 atoms): 1,274 to 2,523 s each on 16 vCPUs (AMD EPYC, Intel Xeon)."]}